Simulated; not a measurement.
{"formula": "C14H14CdN4S2", "space_group": "P2_1/c", "property": "spin–orbit splittings at the band edges", "method": {"name": "r²SCAN with spin–orbit coupling", "program": "dft", "known_error": "In our tests on 11 semiconductors with no atom heavier than tellurium, r²SCAN's split-off energies were typically 5% under the measured ones (in Carrier and Wei, arXiv:cond-mat/0403409), while its gaps are usually too narrow, and its spin splittings have had only one test against measurement (Sakano et al., arXiv:1205.3005)."}, "notes": ["The bands, and so the gap, were made self-consistent with spin–orbit coupling, with no atom moved.", "The crystal has an inversion, which with time reversal keeps every level twofold, so no band's spins are split.", "Coordinates of k are in the reciprocal axes of the conventional cell.", "The remaining notes are on the crystal's structure and ground state.", "The gap in r²SCAN+rVV10 is typically 20 to 30% too narrow, by our tests."], "values": {"r²SCAN_gap_without_the_coupling_eV": 3.64, "r²SCAN_gap_with_the_coupling_eV": 3.64, "valence_top_at": "near k = (0.48, 0, −0.35)", "conduction_bottom_at": "near k = (0.42, 0.04, 0.21)", "valence_spin_splitting_meV": 0, "valence_spin_splitting_coefficient_α_eV_Å": 0, "conduction_spin_splitting_meV": 0, "conduction_spin_splitting_coefficient_α_eV_Å": 0}, "structure": {"cell": {"a": 5.779, "b": 17.145, "c": 8.402, "beta": 109.51}, "sites": [["Cd", "2a", 0, 0, 0], ["C", "4e", 0.0913, 0.1249, 0.2981], ["C", "4e", 0.2051, 0.1774, 0.425], ["C", "4e", 0.458, 0.1733, 0.5067], ["C", "4e", 0.4559, 0.0634, 0.328], ["C", "4e", 0.4524, 0.0915, 0.9075], ["C", "4e", 0.4171, 0.6137, 0.0436], ["C", "4e", 0.4105, 0.73, 0.8584], ["N", "4e", 0.2135, 0.0689, 0.2481], ["N", "4e", 0.3368, 0.5778, 0.5348], ["H", "4e", 0.0978, 0.2223, 0.4587], ["H", "4e", 0.1045, 0.6273, 0.2692], ["H", "4e", 0.2205, 0.6065, 0.9841], ["H", "4e", 0.3591, 0.7022, 0.7342], ["H", "4e", 0.2409, 0.7503, 0.376], ["H", "4e", 0.4752, 0.2195, 0.1417], ["H", "4e", 0.4492, 0.5174, 0.2137], ["S", "4e", 0.1617, 0.112, 0.8261]], "relaxed_in": "r²SCAN+rVV10", "starting_structure": "a measured one from the Crystallography Open Database"}, "ground_state": {"method": "r²SCAN+rVV10", "program": "dft", "energy_above_hull_meV_per_atom": 207, "magnetic_order": "none"}, "notes_on_the_results": {"notes": ["Without the coupling, neither edge is a threefold level that lies clear of the other bands, so no split-off energy is given.", "The remaining notes are on the crystal's structure and ground state.", "Its volume ends 8% smaller than in the measured structure from which it began. The calculation leaves out thermal and zero-point expansion."]}, "run_times": {"this_property": ["r²SCAN single point, 2 runs (70 atoms): 10 s (12 k-points) and 26 s (60 k-points) on 16 vCPUs (AMD EPYC).", "r²SCAN single point with band energies, 4 runs (70 atoms, 12 k-points): from 14 s (bands at 10 k-points) to 27 s (bands at 43 k-points) on 16 vCPUs (AMD EPYC), summing to 78 s.", "r²SCAN+SOC single point with band energies (70 atoms, 12 k-points, with a search for the band edges over many further k-points): 46 s on 16 vCPUs (AMD EPYC).", "Together these used 43 vCPU-minutes."]}}